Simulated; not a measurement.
{"formula": "NaSi", "space_group": "C2/c", "property": "orbital make-up of the electronic states", "method": {"name": "r²SCAN, with Löwdin's projections of the states", "program": "our DFT code", "known_error": "In our tests on 61 crystals, our DFT code and VASP agreed within 0.05 eV on a centre and 1 point on a share nine times in ten, but another choice of orbitals often changes a share by 10 to 60% of itself, and typically moves a centre by 0.1 eV, or by 0.3 for an early metal's d and 0.7 for a metal's p."}, "notes": ["Our DFT code projects the states on free atoms' orbitals, made orthogonal by Löwdin's method, and our own script averages over energy, so counts and shares are approximate.", "A shell's centre is the mean energy of the middle 80% of its filled states, over all its element's atoms, and its marks are the means around their 10% and 90% points. Its count includes its share of the bonds, so a formally empty shell has one too.", "Energies are from the valence-band top, and states are counted down to −17 eV. A shell may have gaps between its marks, so its centre is a mean and needn't be a level. Weight in a distant band can pull a mark far out, and the centre too.", "The shares of the highest filled and the lowest empty state are means over any states that are degenerate with them. Those within 0.3 eV can differ, since a flatter band nearby can outweigh that state.", "The remaining notes are on the crystal's structure and ground state.", "The gap in r²SCAN is typically 20 to 30% too narrow, by our tests."], "caution": "Some of these results are doubtful; see the notes after them.", "structure": {"cell": {"a": 12.094, "b": 6.429, "c": 11.061, "beta": 118.25}, "sites": [["Na", "8f", 0.1455, 0.1643, 0.1439], ["Na", "8f", 0.1348, 0.4093, 0.4563], ["Si", "8f", 0.0644, 0.3027, 0.6912], ["Si", "8f", 0.0951, 0.0444, 0.8583]], "relaxed_in": "r²SCAN", "starting_structure": "a calculated one from the Materials Project"}, "values": {"filled_shells": {"Si 3p": {"electrons_per_atom": 3.1, "centre_eV": -2.07, "lower_mark_eV": -6.9, "upper_mark_eV": -0.5}}, "shares_within_0.3_eV_of_the_valence_band_top_percent": {"Si 3p": 95, "the rest": 5}, "shares_within_0.3_eV_of_the_conduction_band_bottom_percent": {"Si 3p": 44, "the rest": 56}, "shares_of_the_highest_filled_state_percent": {"Si 3p": 97, "the rest": 3}, "shares_of_the_lowest_empty_state_percent": {"Si 3p": 52, "the rest": 48}}, "ground_state": {"method": "r²SCAN", "program": "our DFT code", "energy_above_hull_meV_per_atom": 0, "magnetic_order": "none"}, "notes_on_the_results": {"notes": ["The rest of the states lies in shells that aren't named, such as most elements' outer s, or in no orbital, as between the atoms. At the conduction-band bottom it is so large that the named shells are a poor description. Most metals' empty p shells aren't projected on, so their neighbours' counts and shares take in part of that weight.", "The remaining notes are on the crystal's structure and ground state.", "The crystal's relaxation moved far from the starting structure."]}, "run_times": {"this_property": ["Our DFT code, r²SCAN single point with density of states (16 atoms, 5×5×5 k-mesh, 10×10×10 k-mesh for the density of states): 41 s on 16 vCPUs (AMD EPYC)."]}}